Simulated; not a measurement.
{"formula": "NaLa6OsI12", "space_group": "R-3", "property": "band gap and magnetic moments under pressure", "method": {"name": "r²SCAN+rVV10, from cells of slightly less and more volume with the shape and atoms relaxed, at 0 K", "program": "dft", "known_error": "In our tests of r²SCAN on nine mostly stiff crystals without moments, the gap's dE/d ln V was on average 1.0 eV from the measured one and its dE/dP 7 meV per GPa, though a soft crystal's error per GPa can be many times that, and those tests say nothing of a magnet's slopes."}, "notes": ["The slopes leave out spin–orbit coupling, which can change them.", "The remaining notes are on the crystal's structure and ground state.", "With spin–orbit coupling a gap in r²SCAN+rVV10 is usually too narrow, so it needn't be nearer the real one than the gap without.", "r²SCAN+rVV10 can choose the wrong magnetic order, or give one to a crystal that really has none."], "caution": "Some of these results are doubtful; see the notes after them.", "values": {"gap_slope_with_pressure_meV_per_GPa": -18.5, "gap_slope_with_log_volume_eV": 0.32, "least_direct_gap_slope_with_log_volume_eV": 0.2, "log_moment_slope_with_log_volume": 0.28, "hydrostatic_bulk_modulus_GPa": 17.3}, "structure": {"cell": {"a": 16.133, "c": 11}, "sites": [["Na", "3a", 0, 0, 0], ["La", "18f", 0.0455, 0.1621, 0.3481], ["Os", "3b", 0, 0, 0.5], ["I", "18f", 0.0196, 0.5883, 0.1653], ["I", "18f", 0.0515, 0.1829, 0.8368]], "relaxed_in": "r²SCAN+rVV10", "starting_structure": "a measured one from the Crystallography Open Database"}, "ground_state": {"method": "r²SCAN+rVV10", "program": "dft", "energy_above_hull_meV_per_atom": 0, "band_gap_eV": 0.83, "band_gap_with_spin_orbit_eV": 0.68, "magnetic_order": "antiferromagnetic"}, "notes_on_the_results": {"notes": ["With 2% less and more volume (steps of 0.02 in ln V), and the shape and atoms relaxed, in the same magnetic order, the pressure changes by +0.37 and −0.32 GPa, which is a bulk modulus of 17.3 GPa. Each 1% of volume changes a by 0.28% and c by 0.43%.", "The r²SCAN+rVV10 gap changes by −6 meV when squeezed and by +6 meV when stretched, so dE/d ln V is 0.32 eV and dE/dP is −18.5 meV per GPa.", "The least direct gap changes by −4 meV when squeezed and by +4 meV when stretched, so its dE/d ln V is 0.20 eV and its dE/dP is −11.4 meV per GPa.", "The integral of the spin density's size, which is 0.17 μB per atom, changes by −0.57% when squeezed and by +0.54% when stretched, so d ln m/d ln V is 0.28.", "A slope of under 1 eV in the volume is within the method's error, so even its sign is unsure.", "The remaining notes are on the crystal's structure and ground state.", "The ground state's band edges weren't searched for again with spin–orbit coupling, so its gap with that may be too wide.", "Where a spin is spread over several atoms, as here, the gap in r²SCAN+rVV10 was typically about half of HSE06's in our tests."]}, "run_times": {"this_property": ["r²SCAN+rVV10 relaxation in a fixed cell, 5 runs (40 atoms, 32 k-points, spin-polarised): from 52 s (1 step) to 2.5 min (4 steps) on 16 vCPUs (AMD EPYC), summing to 8.7 min.", "r²SCAN+rVV10 single point with band energies, 3 runs (40 atoms, 32 k-points, bands at 26 k-points, spin-polarised): 1.9 to 2.5 min each on 16 vCPUs (AMD EPYC), summing to 6.2 min.", "Together these used 4.0 vCPU-hours."]}}